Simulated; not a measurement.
{"formula": "La2I5", "space_group": "P2_1/m", "property": "a calculation that gave no result", "of": {"calculation": "the electrons' response", "settings": {"functional": "hse06"}}, "method": {"name": "the electrons' response in HSE06, for the crystal as relaxed in r²SCAN+rVV10", "program": "dft"}, "notes": ["The remaining notes are on the crystal's structure and ground state.", "r²SCAN+rVV10 can choose the wrong magnetic order, or give one to a crystal that really has none."], "caution": "The crystal's structure or ground state is in some doubt; see the notes after the results.", "structure": {"cell": {"a": 8.665, "b": 4.431, "c": 14.588, "beta": 90.15}, "sites": [["La", "2e", 0.0797, 0.25, 0.3416], ["La", "2e", 0.5867, 0.25, 0.8415], ["I", "2e", 0.1424, 0.25, 0.1193], ["I", "2e", 0.1632, 0.25, 0.7264], ["I", "2e", 0.4535, 0.25, 0.321], ["I", "2e", 0.6498, 0.25, 0.0711], ["I", "2e", 0.8053, 0.25, 0.5085]], "relaxed_in": "r²SCAN+rVV10", "starting_structure": "a measured one from the Crystallography Open Database"}, "ground_state": {"method": "r²SCAN+rVV10", "program": "dft", "energy_above_hull_meV_per_atom": 0, "magnetic_order": "antiferromagnetic", "kind_of_order_is_decided_in_this_method": false}, "notes_on_the_results": {"notes": ["It was stopped before it finished.", "The remaining notes are on the crystal's structure and ground state.", "The magnetic order is undecided, since the lowest states are too close to rank with confidence.", "The gap depends on the order: in r²SCAN+rVV10 and on the same k-points, another state, with a net moment of 1.0 μB per formula unit, has a gap that is 0.19 eV narrower.", "In r²SCAN+rVV10, a gap as narrow as this crystal's is often half the real one, or less."]}, "run_times": {"this_calculation": ["HSE06 single point (28 atoms, 8 k-points, spin-polarised): 1.7 min on 16 vCPUs (AMD EPYC).", "HSE06 DFPT permittivity and Born charges with their ground state, unfinished (28 atoms, 8 k-points, spin-polarised): 10 h on 32 vCPUs (Intel Xeon).", "Together these used 320 vCPU-hours."]}}